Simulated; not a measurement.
{"material": "amorphous Al₁O₀.₆N₀.₆ on InP", "family": "amorphous insulators on silicon, germanium and other cubic channels", "design": {"channel": "InP", "host": "Al", "guest": "Al", "share": 0.5, "nitrogen": 0.5}, "what": "band alignment of amorphous Al₁O₀.₆N₀.₆ and InP(001), as the mean of 10 stacks", "method": "A stack is periodic, with two abrupt interfaces on InP(001), and has no native oxide, interlayer or hydrogen. No fixed charge is added. Both of the channel's faces end in In. The insulator has just enough extra anions to take the electrons of the faces' cut bonds. The insulator was melted and quenched between the faces by the learned potential PET-MAD, with every mass set to 25 u, under restraints that keep the channel whole, its back bonds free of anions, the anions apart and the film unpolarised. Then r²SCAN relaxed it for up to about eight steps at one k-point, with the channel's inner planes held, and lined up the two sides by the potentials at their atoms. The insulator's edges are medians over 6 cells of the glass alone, which PET-MAD quenched and r²SCAN relaxed. They are from PBE0 with 1/ε∞ of exact exchange, in one snapshot of PET-MAD's zero-point and 300 K vibrations. The channel's edges are HSE06's at r²SCAN's lattice, with the valence edge raised as spin–orbit coupling raises r²SCAN's. The code is our DFT code, but for the channel's lattice and spin–orbit shift and the glass's ε∞, which are VASP's. VASP is version 6.6.1, in our patched build r9 for the channel, and our patched build r10 for the permittivity. Stacks and cells of the glass are tested by their structures, with limits of our own, and those that fail are left out of the means. A stack fails if no chain of bonds leads through its insulator, if it holds a molecule of N₂, or if it partly crystallised. A cell of the glass fails for either of the last two reasons, and also counts as partly crystallised if neighbouring cations' bond-order vectors q₆ overlap by over 0.5 on average. One with a bond between two anions is also run in r²SCAN on 2×2×2 k-points, and fails unless it has a gap of at least 0.5 eV there. Any that fail several tests are counted under only one. The method's own check against measurements was made without these tests. PET-MAD gives forces in two ways, as the gradient of its energy and by a quicker direct prediction, which needn't agree with it. The glass alone was quenched with the gradient. The stacks, and the glasses in the method's own check against measurements, were quenched with the direct forces. On average, the middles of the stacks' films are 93% as dense as the glass. The optical permittivity is from r²SCAN in VASP.", "check_against_measurements": {"summary": "This method failed its check, against internal photoemission from one group on 12 channels and photoemission from seven groups on silicon. Between channels, a change in the insulator's conduction edge over the channel's valence edge was 0.68 eV off (root mean square), where 0.5 was allowed and predicting no change gives 0.70. A change of insulator was 0.69 eV off for electrons, against 0.64, and 0.87 for holes, against 0.92. Without silica, both were about twice as far off as predicting no change. Against internal photoemission, the conduction edges of insulators other than silica lay 0.5 eV too low on silicon, on average, and 0.5 eV too high on germanium. Barriers for holes were 0.7 eV too high on average, and Al₂O₃'s and HfO₂'s on silicon 0.9 to 2.3 eV too high. Nine of the alloy channels weren't compared, SiGe among them. The channel's gap, which the barrier for electrons subtracts, is unchecked, as are the density, the permittivity and the bonds.", "properties": {}}, "caveats": ["The potential feels no long-range field, and it sets where the ions near the interface end up, and so the interface's dipole. Melting eight pairs again in r²SCAN moved their mean barriers by up to 0.7 eV, and the standard errors leave that out.", "A stack has a gap if r²SCAN gives it over 0.3 eV at its one k-point. The others are averaged in, and the mean is unsound if they are the majority.", "By our own rule, a cell is partly crystallised if its cations' strongest Bragg peak is over half a perfect crystal's. Glassy ones have 0.15 to 0.4 of it, and some lie between.", "The hybrid's gaps of these glasses can miss those of real films by about 2 eV either way. Silica's is 9.9 eV against a measured 8.9 (Afanas'ev and Stesmans, 2000)."], "against_photoemission": "This very pair wasn't compared. In the check's Al₂O₃ on InP, the insulator's conduction edge over the channel's valence edge is within 0.1 eV of one group's measured value, and the barrier for holes is 1.08 eV above what follows from that group's gap of the insulator. Nitrogen moves the valence edge, and this design may miss by another amount.", "percent_of_stacks_with_a_gap": 80.0, "channel_gap_ev": 1.329, "values": {"electron_barrier_ev": 2.111, "hole_barrier_ev": 1.559, "insulator_gap_ev": 4.998, "density_g_cm3": 3.007, "optical_permittivity": 3.534}, "standard_errors_of_sampling": {"electron_barrier_ev": 0.11, "hole_barrier_ev": 0.121, "insulator_gap_ev": 0.116, "density_g_cm3": 0.029, "optical_permittivity": 0.027}, "standard_deviation_between_stacks_ev": 0.279, "with_the_glass_edges_from": {"r2scan": {"electron_barrier_ev": 1.642, "hole_barrier_ev": 0.321}, "hse06": {"electron_barrier_ev": 1.796, "hole_barrier_ev": 0.984}, "dielectric_dependent_pbe0_at_rest": {"electron_barrier_ev": 2.222, "hole_barrier_ev": 1.562}}, "tests_of_the_structures": {"stacks": {"calculated": 10, "passed": 10}, "cells_of_the_glass": {"calculated": 6, "passed": 6}}, "definitions": "The barrier for holes is the channel's valence edge less the insulator's, and that for electrons is the insulator's conduction edge less the channel's. By our own rule, the glass's valence edge passes over one filled level for every 20 anions, which in oxides usually puts it 0.2 to 0.7 eV under the highest, and with nitrogen can put it further. Its conduction edge passes over up to as many empty levels that are spread over fewer than ten atoms.", "run_times": ["r²SCAN and HSE06 on the channel's crystal in our DFT code (8 atoms): 28 s on 16 vCPUs (AMD EPYC).", "melt and quench of the insulator on the channel with PET-MAD, 10 runs (289 atoms): 719 to 1,410 s each on 16 vCPUs (AMD EPYC, Intel Xeon).", "r²SCAN relaxation of the stack in our DFT code, 10 runs (289 atoms): 166 to 870 s each on 16 vCPUs (AMD EPYC, Intel Xeon).", "melt, quench and vibrations of the glass with PET-MAD, on its energy's gradient, 6 runs (132 atoms): 3,663 to 5,017 s each on 4 vCPUs (Intel Xeon).", "r²SCAN relaxation of the glass in our DFT code, 6 runs (132 atoms): 74 to 415 s each on 16 vCPUs (AMD EPYC, Intel Xeon).", "levels of the glass in our DFT code, once with HSE06 and twice with dielectric-dependent PBE0, 6 runs (132 atoms): 124 to 283 s each on 16 vCPUs (AMD EPYC)."]}